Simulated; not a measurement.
{"material": "AlN with La on 33.3% of the cation sites, as a (0001) film at +1% biaxial strain", "wanted": "its permittivity, stiffness and piezoelectric constants", "series": ["AlN with 16 X on cation sites, in a cell of 48 formula units, as a film at +1% strain: the element X changes", "AlN with n La on cation sites, in a cell of 48 formula units, as a film at +1% strain: the number n changes", "AlN with 16 La on cation sites, in a cell of 48 formula units, as a film: the strain changes"], "method": "Plane-wave PAW DFT in our DFT code, at 0 K, in a neutral periodic cell of 48 formula units, Al32La16N48, with a smooth cutoff centred at 570 eV (510 in HSE06). Structures were searched with the learned potential PET-MAD, and relaxed on the forces of r²SCAN+rVV10. The cations are in one fixed quasi-random arrangement. The film is a bulk cell with no surfaces, whose plane is held at this strain from the same composition's stress-free wurtzite phase (positive is tensile). Its height is free. Values in r²SCAN, PBEsol and LDA are each relaxed again in that functional, on its own lattice. Gaps are between the last filled and the first empty level on four k-points that include Γ, after a search for lower electronic states, and HSE06's are on the r²SCAN+rVV10 structures. Optical permittivities and Born charges are by perturbation theory, on k-points that our DFT code refines. The ions' harmonic response, the stiffness and the Berry phases are by finite differences on the k-point (¼, ¼, ¼).", "definitions": "Permittivities are relative and at fixed strain, stiffnesses are at fixed field, and piezoelectric constants are the proper ones. All are those of one domain, with no part from moving walls, hopping defects or a change of phase. Axis 3 is c, from a cation to the anion that it bonds along c, and the tensors are averaged about it. d33f = e33/C33 and e31f = e31 − e33·C13/C33 are a clamped film's, kt² = e33²/(e33² + ε₀·ε33·C33), and the sound speed is the longitudinal one at open circuit. Stiffnesses are the slopes of the stress in the strained state, and C13 is that of σ3. The effective polar frequency is that at which one vibration with all the Born charges' strength would give the ions' part of the permittivity. The shifts are means along axis 3, for a field or a strain along it, and linearity is tested only there. Coordinations are Hoppe's effective ones.", "known_errors": ["Mean errors of r²SCAN+rVV10 against measurements at room temperature, with marks that were set beforehand: undoped wurtzites' stiffness, 5% on 15 values (mark 10%); undoped wurtzites' piezoelectric constants, 17% on 6 values (mark 20%); undoped wurtzites' static permittivity, 8% on 5 values (mark 15%); AlScN's stiffness, 5% on 14 values (mark 10%) and 8% on 6 changes with doping (mark 50%); AlScN's piezoelectric constants e, 10% on 11 values (mark 20%) and 22% on 2 changes with doping (mark 50%); AlScN's piezoelectric constants d, 13% on 7 values (mark 30%); d33 in wurtzite alloys other than AlScN, 57% on 4 values (mark 30%), which misses; their gain in d33, 37% on 6 changes with doping (mark 50%); AlN alloys' coupling, 36% on 7 values (mark 30%) and 65% on 2 changes with doping (mark 50%), which misses; AlN alloys' sound speed, 6% on 5 values (mark 7%) and 20% on 3 changes with doping (mark 50%); AlN alloys' static permittivity, 19% on 8 values (mark 20%); wurtzites' optical permittivity, 12% on 11 values (mark 10%) and 37% on 5 changes with doping (mark 50%), which misses.", "For AlN and its alloys alone, the sizes were off by these amounts: static permittivity −35 to +15% (9 values); constants e −13 to +24% (14 values); constants d −22 to +28% (9 values); coupling −4 to +94% (7 values); stiffness −16 to +14% (19 values); optical permittivity −6 to −3% (3 values).", "Most alloys' measured values are films' or resonators', and laboratories differ by up to about half, so that error may not all be the method's. Strained films, GaN's piezoelectric constants and hosts other than AlN, GaN and ZnO weren't checked against measurements.", "Against denser k-meshes, in three alloys, the semilocal permittivities, stiffnesses and e33 moved by 0.2% at most, and the shears' e by under 2%.", "In 8 polar cells VASP, along our DFT code's patterns of shifts, differed on average by 12.6% in the ions' part of ε33, 1.2% in e33 and 0.3% in C33.", "In 12 nitride alloys, the standard deviation between two or three quasi-random arrangements was 0 to 8% in e33, 1 to 12% in d33f and 0 to 5% in ε33."], "phases": {"wurtzite": {"static_permittivity_33": {"r²SCAN+rVV10": 18.16, "r²SCAN": 18.5, "PBEsol": 19.06, "LDA": 18.64}, "static_permittivity_11": {"r²SCAN+rVV10": 16.18, "r²SCAN": 16.19, "PBEsol": 16.87, "LDA": 16.84}, "optical_permittivity_33": {"r²SCAN+rVV10": 5.97, "r²SCAN": 5.92, "PBEsol": 6.61, "LDA": 6.57}, "optical_permittivity_11": {"r²SCAN+rVV10": 6.02, "r²SCAN": 5.96, "PBEsol": 6.67, "LDA": 6.65}, "e33_C_per_m2": {"r²SCAN+rVV10": 1.25, "r²SCAN": 1.19, "PBEsol": 1.42, "LDA": 1.48}, "e31_C_per_m2": {"r²SCAN+rVV10": -0.77, "r²SCAN": -0.75, "PBEsol": -0.83, "LDA": -0.85}, "e15_C_per_m2": {"r²SCAN+rVV10": -0.74, "r²SCAN": -0.7, "PBEsol": -0.76, "LDA": -0.82}, "d33f_pm_per_V": {"r²SCAN+rVV10": 5.38, "r²SCAN": 5.17, "PBEsol": 6.55, "LDA": 6.47}, "e31f_C_per_m2": {"r²SCAN+rVV10": -1.31, "r²SCAN": -1.26, "PBEsol": -1.48, "LDA": -1.53}, "thickness_coupling_kt2_percent": {"r²SCAN+rVV10": 4.0, "r²SCAN": 3.6, "PBEsol": 5.2, "LDA": 5.5}, "C33_GPa": {"r²SCAN+rVV10": 233, "r²SCAN": 229, "PBEsol": 217, "LDA": 229}, "C11_GPa": {"r²SCAN+rVV10": 191, "r²SCAN": 189, "PBEsol": 182, "LDA": 190}, "C12_GPa": {"r²SCAN+rVV10": 107, "r²SCAN": 104, "PBEsol": 102, "LDA": 108}, "C13_GPa": {"r²SCAN+rVV10": 100, "r²SCAN": 98, "PBEsol": 99, "LDA": 105}, "C44_GPa": {"r²SCAN+rVV10": 46, "r²SCAN": 47, "PBEsol": 43, "LDA": 42}, "sound_speed_along_c_km_per_s": {"r²SCAN+rVV10": 7.1, "r²SCAN": 7.05, "PBEsol": 6.89, "LDA": 7.0}, "gap_eV": {"r²SCAN+rVV10": 2.1, "r²SCAN": 2.13, "PBEsol": 1.68, "LDA": 1.71, "HSE06": 2.86}, "lattice_constants_A": {"r²SCAN+rVV10": [3.411, 5.355], "r²SCAN": [3.42, 5.365], "PBEsol": [3.41, 5.34], "LDA": [3.381, 5.301]}, "what_explains_them_in_r²SCAN+rVV10": {"c_over_a": 1.57, "mean_u": 0.3867, "least_and_most_buckling_of_a_column_A": [0.18, 0.87], "volume_per_cation_site_A3": 26.98, "density_g_per_cm3": 4.819, "by_element": {"Al": {"coordination": 3.9, "bond_A": 1.937, "bader_charge_e": 2.47, "born_charge_11_33_e": [2.64, 2.74], "shift_against_N_pm_per_MV_per_cm": 0.41, "shift_against_N_pm_per_percent_of_strain": 0.58}, "La": {"coordination": 4.0, "bond_A": 2.379, "bader_charge_e": 1.8, "born_charge_11_33_e": [3.84, 3.93], "shift_against_N_pm_per_MV_per_cm": 0.79, "shift_against_N_pm_per_percent_of_strain": 1.85}, "N": {"coordination": 3.0, "bond_A": 1.962, "bader_charge_e": -2.24, "born_charge_11_33_e": [-3.04, -3.14]}}, "mean_stress_in_the_plane_GPa": 2.2, "effective_polar_frequency_11_33_per_cm": [398, 374], "ions'_part_of_the_permittivity_33": {"linear": 12.19, "between fields of ±1 MV/cm": 12.16}, "with_the_ions_clamped": {"e33_C_per_m2": -0.71, "C33_GPa": 331}, "ions'_part_of_e33_C_per_m2": {"linear": 1.96, "between strains of ±0.5%": 1.96}}}}, "changes": {"from": "AlN with La on 33.3% of the cation sites, as a (0001) film at 0% biaxial strain", "the wurtzite phase's static permittivity along c": {"r²SCAN+rVV10": 0.37, "r²SCAN": 0.48, "PBEsol": 0.35, "LDA": 0.24, "methods_agree_on_the_sign": "yes"}, "the wurtzite phase's e33, in C/m²": {"r²SCAN+rVV10": 0.1, "r²SCAN": 0.11, "PBEsol": 0.12, "LDA": 0.12, "methods_agree_on_the_sign": "yes"}, "the wurtzite phase's d33 with its plane clamped, in pm/V": {"r²SCAN+rVV10": 0.57, "r²SCAN": 0.56, "PBEsol": 0.79, "LDA": 0.73, "methods_agree_on_the_sign": "yes"}, "the wurtzite phase's thickness coupling kt², in %": {"r²SCAN+rVV10": 0.6, "r²SCAN": 0.6, "PBEsol": 0.9, "LDA": 0.9, "methods_agree_on_the_sign": "yes"}, "the wurtzite phase's C33, in GPa": {"r²SCAN+rVV10": -6, "r²SCAN": -5, "PBEsol": -8, "LDA": -9, "methods_agree_on_the_sign": "yes"}}, "r²SCAN+rVV10_structure_of_the_wurtzite_phase": {"cell_A": [[10.233, 0.0, 0.0], [0.0, 11.817, 0.0], [0.0, 0.0, 10.71]], "fractional_positions": {"Al": "0.9975 0.0244 0.9915; 0.1662 0.2410 0.9954; 0.9950 0.1524 0.2380; 0.9938 0.0203 0.5016; 0.1342 0.2627 0.4998; 0.9870 0.1732 0.7456; 0.1535 0.4113 0.7514; 0.9912 0.6822 0.2800; 0.1545 0.9359 0.2692; 0.9827 0.5001 0.5239; 0.9820 0.6713 0.7497; 0.1514 0.9213 0.7586; 0.3235 0.1689 0.2685; 0.5144 0.4040 0.2612; 0.5287 0.2492 0.4616; 0.3357 0.4915 0.0092; 0.5000 0.7384 0.9937; 0.5281 0.9211 0.2638; 0.5287 0.7506 0.5080; 0.5192 0.9001 0.7383; 0.8228 0.2440 0.9718; 0.6839 0.1496 0.2667; 0.6906 0.9926 0.4980; 0.8351 0.2480 0.5100; 0.6740 0.1548 0.7207; 0.8284 0.4123 0.7334; 0.6460 0.4945 0.9860; 0.8486 0.9234 0.2688; 0.6861 0.5048 0.5132; 0.8304 0.7509 0.5156; 0.6762 0.6671 0.7414; 0.8459 0.9262 0.7364", "La": "0.1525 0.4046 0.2392; 0.9775 0.4859 0.9807; 0.1253 0.7629 0.0129; 0.1555 0.7717 0.5057; 0.3417 0.9867 0.0085; 0.5123 0.2614 0.0301; 0.3591 0.0131 0.4889; 0.3195 0.1609 0.7307; 0.5193 0.3951 0.7395; 0.3468 0.6772 0.2399; 0.3330 0.4815 0.4909; 0.3424 0.6750 0.7587; 0.6705 0.0064 0.9936; 0.8291 0.3995 0.2640; 0.8004 0.7676 0.9937; 0.6804 0.6622 0.2517", "N": "0.9994 0.0004 0.1845; 0.1618 0.2106 0.1742; 0.9857 0.1766 0.4282; 0.1177 0.4168 0.4539; 0.0024 0.0147 0.6826; 0.1239 0.2635 0.6800; 0.9957 0.1815 0.9295; 0.1866 0.3996 0.9476; 0.9812 0.5434 0.1967; 0.1469 0.7738 0.2522; 0.9693 0.6543 0.4589; 0.1452 0.9611 0.4379; 0.9930 0.5013 0.7112; 0.1316 0.7633 0.7332; 0.9656 0.6650 0.9201; 0.1425 0.9484 0.9308; 0.3464 0.0032 0.2447; 0.5111 0.2336 0.2589; 0.3081 0.2196 0.4374; 0.5530 0.4126 0.4348; 0.3335 0.9521 0.7089; 0.5214 0.2129 0.6381; 0.3256 0.1741 0.9457; 0.4854 0.4331 0.9445; 0.3594 0.4674 0.1956; 0.5222 0.7905 0.1607; 0.3658 0.6844 0.4663; 0.5494 0.8991 0.4370; 0.3080 0.4804 0.7019; 0.5390 0.7537 0.6789; 0.3348 0.6560 0.9937; 0.5173 0.8763 0.9096; 0.6845 0.9979 0.2229; 0.8267 0.2148 0.1601; 0.6931 0.1581 0.4419; 0.8332 0.4116 0.4860; 0.6780 0.9940 0.6823; 0.8296 0.2452 0.6860; 0.6702 0.1774 0.8962; 0.7829 0.3972 0.9149; 0.6469 0.4708 0.1625; 0.8596 0.7747 0.2141; 0.6805 0.6631 0.4657; 0.8508 0.9178 0.4533; 0.6926 0.5158 0.6854; 0.8328 0.7592 0.6972; 0.6340 0.6446 0.9222; 0.8624 0.9441 0.9120"}}, "run_times": ["one phase's search with PET-MAD, and its r²SCAN+rVV10 relaxations in our DFT code (96 atoms): 301 s on 4 vCPUs (AMD EPYC).", "one phase's search with PET-MAD, and its r²SCAN+rVV10 relaxations in our DFT code (96 atoms): 223 s on 8 vCPUs (AMD EPYC).", "one phase's r²SCAN+rVV10 relaxations in our DFT code as a clamped film, with starts and steps from PET-MAD (96 atoms): 154 s on 8 vCPUs (AMD EPYC).", "r²SCAN+rVV10 relaxations and responses to fields and strains, for 1 phase, in our DFT code (96 atoms): 784 s on 16 vCPUs (AMD EPYC).", "the phases relaxed again in r²SCAN, in our DFT code, with steps from PET-MAD (96 atoms): 138 s on 8 vCPUs (AMD EPYC).", "r²SCAN relaxations and responses to fields and strains, for 1 phase, in our DFT code (96 atoms): 794 s on 16 vCPUs (AMD EPYC).", "the phases relaxed again in PBEsol, in our DFT code, with steps from PET-MAD (96 atoms): 333 s on 8 vCPUs (Intel Xeon).", "PBEsol relaxations and responses to fields and strains, for 1 phase, in our DFT code (96 atoms): 720 s on 16 vCPUs (Intel Xeon).", "the phases relaxed again in LDA, in our DFT code, with steps from PET-MAD (96 atoms): 311 s on 8 vCPUs (Intel Xeon).", "LDA relaxations and responses to fields and strains, for 1 phase, in our DFT code (96 atoms): 842 s on 16 vCPUs (Intel Xeon).", "HSE06 single points in our DFT code, with a search for lower electronic states (96 atoms): 392 s on 16 vCPUs (AMD EPYC 9755)."]}